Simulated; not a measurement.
{"formula": "V3Ga", "space_group": "Pm-3n", "property": "relaxed structure and ground state", "method": {"name": "r²SCAN0", "program": "dft", "in_general": "The crystal is relaxed with density functional theory in a plane-wave PAW code, using r²SCAN0, a hybrid of r²SCAN with a quarter of exact exchange, with spin. DFT starts from a learned potential's guess (PET-MAD or PET-OMat) where that lies near the starting structure, and from the starting structure too where the guess goes far. A few collinear magnetic orders are tried wherever a moment survives, and the relaxation keeps the starting symmetry unless such an order lowers it. All this is at 0 K, for perfectly ordered crystals, without zero-point energy, spin–orbit coupling, a Hubbard U or long-range dispersion forces. Here r²SCAN relaxes each crystal first and searches its magnetic orders. r²SCAN0 then relaxes it again on a coarser k-mesh, and its energy is corrected to the usual mesh by the change that r²SCAN shows between the two. In HSE06, where we tested it, that leaves an error of about 2 meV per atom in an insulator, and up to 20 in a metal. Where both functionals give a crystal no moments and a gap of over 0.15 eV, and r²SCAN shows that the coarser mesh displaces its structure, that is corrected in the same way.", "caveats": ["In a magnetic alloy or element, r²SCAN0 has several states of the d orbitals, and one of lower symmetry may lie below this one. In our tests in HSE06 one did in four of eight such metals, by 0.04 to 0.21 eV per atom. Opposed spins can themselves lower the symmetry and reach such a state, so the difference between the two orders may be off by as much."]}, "notes": ["In a magnetic alloy or element, r²SCAN0 has several states of the d orbitals, and one of lower symmetry may lie below this one. In our tests in HSE06 one did in four of eight such metals, by 0.04 to 0.21 eV per atom. Opposed spins can themselves lower the symmetry and reach such a state, so the difference between the two orders may be off by as much.", "r²SCAN0 began from r²SCAN's result, and ran on a coarser k-mesh. Its energy is corrected to the usual mesh by the change that r²SCAN shows between the two, which in a metal leaves it uncertain by 5 to 20 meV per atom."], "structure": {"cell": {"a": 4.922}, "sites": [["V", "6c", 0.25, 0, 0.5], ["Ga", "2a", 0, 0, 0]], "relaxed_in": "r²SCAN0", "starting_structure": "a calculated one from the Materials Project", "before_relaxation": {"space_group": "Pm-3n", "cell": {"a": 4.764}, "sites": [["V", "6c", 0.25, 0, 0.5], ["Ga", "2a", 0, 0, 0]]}}, "values": {"volume_Å3_per_atom": 14.91, "density_g_per_cm3": 6.2, "formation_energy_eV_per_atom": -0.669, "band_gap_eV": 0.0, "magnetic_order": "antiferromagnetic", "net_spin_moment_μB_per_formula_unit": 0.0, "largest_atomic_spin_moment_μB": 1.96}, "notes_on_the_results": {"notes": ["Relaxed V₃Ga: space group Pm-3n, 8 atoms in the primitive cell, 14.91 Å³ per atom, 6.20 g/cm³", "Neighbours: V has 10 V (2 at 2.46 and 8 at 3.01 Å) and 4 Ga at 2.75 Å. Ga has 12 V at 2.75 Å [icosahedron].", "Formation energy: −0.669 eV per atom, from bcc V (space group Im-3m, ferromagnetic in the lowest state that our search found in r²SCAN0, unlike the real metal) and α-Ga (space group Cmce).", "Magnetism: antiferromagnetic, with no net moment. Spins are opposed in all of the V–V pairs at 2.46 Å and in half at 3.01 Å. The spins form alternating (111) layers, 1.4 Å apart. The moments within atomic spheres, whose radii are about 0.4 of each atom's shortest bond and so grow with it, are V ±1.96 μB. r²SCAN searched the magnetic orders from 12 collinear starts, and its best with opposed spins was then relaxed in r²SCAN0, as were parallel spins. In r²SCAN0 it lies 579 meV per V below them, give or take 27 on these k-meshes. In r²SCAN itself, the best order with opposed spins lies 24 meV per V below parallel spins.", "This order strains the crystal by up to 0.3% and shifts atoms by up to 0.02 Å, which is averaged out in the structure above.", "r²SCAN had relaxed the crystal to 13.95 Å³ per atom.", "Band gap (r²SCAN0): none, so it is a metal."]}, "run_times": {"this_calculation": ["r²SCAN single point, 13 runs (8 atoms): from 4 s (108 k-points, spin-polarised) to 27 s (686 k-points, spin-polarised) on 4 vCPUs (AMD EPYC), summing to 2.2 min.", "r²SCAN single point, 6 runs (spin-polarised): from 7 s (16 atoms, 6×6×6 k-mesh, light settings) to 14 s (16 atoms, 250 k-points, light settings) on 16 vCPUs (AMD EPYC), summing to 65 s.", "r²SCAN relaxation, 3 runs (8 atoms, 500 k-points, spin-polarised): from 7 s (4 steps) to 21 s (8 steps) on 16 vCPUs (AMD EPYC), summing to 35 s.", "r²SCAN single point, 3 runs (8 atoms, 500 k-points, spin-polarised, light settings): 38 s to 2.0 min each on 4 vCPUs (AMD EPYC), summing to 3.7 min.", "r²SCAN single point, 2 runs (spin-polarised): 78 s (8 atoms, 500 k-points, light settings) and 1.8 min (16 atoms, 432 k-points) on 16 vCPUs (AMD EPYC).", "r²SCAN relaxation (16 atoms, 180 k-points, spin-polarised, 6 steps): 3.6 min on 16 vCPUs (AMD EPYC).", "r²SCAN0 single point, 4 runs (8 atoms, 108 k-points, spin-polarised): 85 s to 3.6 min each on 16 vCPUs (AMD EPYC), summing to 10 min.", "r²SCAN0 relaxation, 2 runs (8 atoms, 108 k-points, spin-polarised): 1.8 min (4 steps) and 7.4 min (5 steps) on 16 vCPUs (AMD EPYC).", "Together these used 7.9 vCPU-hours."]}}